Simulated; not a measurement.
{"formula": "Pa3Rh3Sb4", "space_group": "I-43d", "property": "point defect", "of": {"defect": "O on Sb's site"}, "method": {"name": "HSE06 supercell at one k-point, with the atoms held where r²SCAN left them after a search in PBEsol, and corrected for its size", "program": "VASP 6.6.1, with our DFT code for the band gap and the permittivities, and pydefect 0.10.1 for the correction"}, "notes": ["Each charge's spin was chosen at a k-point that splits degenerate levels, and in PBEsol unless another came close there, so a higher one may be the true one. Only the nearest neighbours are listed, so longer bonds may be left out.", "The remaining notes are on the crystal's structure and ground state.", "Few compounds of Pa have been made, so a missing competing phase is likelier than usual."], "caution": "Some of these results are doubtful; see the notes after them.", "values": {"host_band_gap_eV": 0.91, "stable_charges": null, "transition_levels": [{"charges": "+1/-1", "above_valence_band_eV": null, "below_conduction_band_eV": null}, {"charges": "-1/-2", "above_valence_band_eV": 0.43, "below_conduction_band_eV": 0.48}, {"charges": "-2/-3", "above_valence_band_eV": 0.73, "below_conduction_band_eV": 0.18}]}, "structure": {"cell": {"a": 9.608}, "sites": [["Pa", "12a", 0.375, 0, 0.25], ["Rh", "12b", 0.875, 0, 0.25], ["Sb", "16c", 0.0854, 0.0854, 0.0854]], "relaxed_in": "r²SCAN", "starting_structure": "a calculated one from the Alexandria database"}, "ground_state": {"method": "r²SCAN", "program": "our DFT code", "energy_above_hull_meV_per_atom": 0, "magnetic_order": "none"}, "notes_on_the_results": {"notes": ["Charges from +1 to −3 were calculated, in a supercell of 60 atoms whose images lie 9.6 Å apart. There, at one mean-value k-point, away from Γ, VASP relaxed 23 defect structures with PBEsol, and then, with r²SCAN, the best at each charge that the defect held. A relaxation stops, often at its first step in the second functional, once it is predicted to gain under 4 meV more in the first or 8 meV in the second, and that gain is counted. One that runs out of steps may have up to 50 meV left. The size correction (after Kumagai and Oba) uses a static permittivity of 54.", "VASP then ran HSE06 on four of the defect's structures and on the perfect cell, with the atoms held. Those are the states that were stable in r²SCAN or might become so, and the hybrid hasn't tested any other charge. The valence-band top is the perfect cell's highest level, moved by r²SCAN's step from its k-point to the true top, and the gap of 0.9 eV is HSE06's by our DFT code. These values leave out spin–orbit coupling, which narrows the ground state's gap by 0.08 eV.", "As the Fermi level rises through the gap, the defect's charge seems to go from +1 to −1, then −2, then −3. (+1/−1) isn't settled: at a charge of 0, a further hole may well be held like the one before it, but this method can't show by how much. Whatever that state's energy, the charges +1 and −1 cross 0.39 eV above the valence-band top and 0.52 eV below the conduction-band bottom, so the acceptor level is at least that deep. The charge of +1 may not be stable at all, since the state at a charge of 0 may lie lower. (−1/−2) lies 0.43 eV above the valence-band top and 0.48 eV below the conduction-band bottom. (−2/−3) lies 0.73 eV above the valence-band top and 0.18 eV below the conduction-band bottom.", "Counting from the valence-band top, the study from r²SCAN's energies, in the same gap, has (+1/−1) unsettled at 0.43 eV; (−1/−2) at 0.54 eV.", "At a charge of +1, it has 3 Pa at 2.29 to 2.37 Å, where Sb had 3 Rh at 2.69 Å (of which 3 Rh are now 3.47 Å away), and lies 1.3 Å off the site. At a charge of −1, with two unpaired electrons and 58% of the atoms' spin on one Pa, it has 3 Pa at 2.29 Å, where Sb had 3 Rh at 2.69 Å (of which 3 Rh are now 3.43 Å away), and lies 1.4 Å off the site. At a charge of −2, with three unpaired electrons and 88% of the atoms' spin on three Pa, it has 3 Pa at 2.29 Å, where Sb had 3 Rh at 2.69 Å (of which 3 Rh are now 3.42 Å away), and lies 1.4 Å off the site. At a charge of −3, with two unpaired electrons and 74% of the atoms' spin on two Pa, it has 3 Pa at 2.26 to 2.30 Å, where Sb had 3 Rh at 2.69 Å (of which 3 Rh are now 3.40 to 3.43 Å away), and lies 1.4 Å off the site.", "At a charge of −3, HSE06 leaves a force of 0.8 eV/Å, net of any in the perfect cell, on an atom, so that state might gain up to some tenths of an eV by relaxing.", "Much of the conduction-band bottom lies on Pa, whose 5f levels r²SCAN misplaces, so the defect's levels are less sure than usual. That near the conduction-band bottom, and at so high a charge, (−2/−3) may not lie in the gap at all, given the error of the correction for the cell's size. Not every starting structure settled in the search for a distortion that traps an electron at a charge of +1, so a lower state at a charge of 0 may have been missed.", "The remaining notes are on the crystal's structure and ground state.", "The ground state's band edges weren't searched for again with spin–orbit coupling, so its gap with that may be too wide.", "In r²SCAN, a gap as narrow as this crystal's is often half the real one, or less."], "on_the_method": {"known_error": "Twenty donors' levels were 0.13 eV from measured ones on average, but the eight deeper than 0.1 eV were 0.3 off and the worst 1.2."}}, "run_times": {"this_property": ["Our DFT code, r²SCAN single point (20 atoms, 3×3×3 k-mesh): 23 s on 4 vCPUs (Intel Xeon).", "Our DFT code, HSE06 single point with band energies (20 atoms, 32 k-points, bands at 3 k-points): 2.8 min on 16 vCPUs (AMD EPYC).", "Our DFT code, r²SCAN single point with band energies (20 atoms, 4×4×4 k-mesh, bands at 4 k-points): 54 s on 4 vCPUs (Intel Xeon).", "Our DFT code, r²SCAN DFPT Γ-point phonons, permittivity and Born charges with their ground state (20 atoms, 5×5×5 k-mesh, 8×8×8 k-mesh for the field's response in a reduced basis): 22 min on 32 vCPUs (Intel Xeon).", "pydefect, finite-size charge corrections, 30 runs: 1 to 4 s each on 4 vCPUs, summing to 65 s.", "Its runs, timed or not, include those on the perfect crystal, and the semilocal search for the defect's structures."]}}